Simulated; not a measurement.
{"formula": "VNICl3", "space_group": "P-1", "property": "electric field gradients and quadrupole couplings", "method": {"name": "r²SCAN+U+rVV10 (U = 1 eV on V)", "program": "dft", "known_error": "In our tests on 74 crystals, none a known magnet or with a U, 83 quadrupole couplings lay typically 10% from the measured ones, but small ones can be far off, and in four salts with nearly degenerate d orbitals Fe's Mössbauer splittings were mostly 1.6 to 3 times too large."}, "notes": ["The gradients are for atoms at rest. Vzz is the tensor's principal value of largest size. A coupling is the size of eQVzz/h, for the isotope's tabulated quadrupole moment Q (Stone, IAEA, INDC(NDS)-0833, 2021). A site's number counts its element's sites in the structure's order.", "Spin–orbit coupling is left out, which can move the gradients at and beside I. In our tests it moved some heavy elements' by next to nothing, and Bi's in Bi₂Se₃ by over half.", "The remaining notes are on the crystal's structure and ground state.", "In our tests on five chlorides and bromides, the gap in r²SCAN with a U was up to 1.5 eV too narrow."], "values": {"sites": {"V": {"Vzz_1e21_V_per_m2": -11.3, "asymmetry": 0.05, "isotope": "51V", "quadrupole_coupling_size_MHz": 14.2, "highest_NQR_line_MHz": 3.03}, "N": {"Vzz_1e21_V_per_m2": 1.76, "asymmetry": 0.3, "isotope": "14N", "quadrupole_coupling_size_MHz": 0.869, "highest_NQR_line_MHz": 0.718}, "I": {"Vzz_1e21_V_per_m2": 152, "asymmetry": 0.02, "isotope": "127I", "quadrupole_coupling_size_MHz": 2536, "highest_NQR_line_MHz": 761}, "Cl1": {"Vzz_1e21_V_per_m2": -13.8, "asymmetry": 0.3, "Vzz_axis": "at 89° to its shortest bond (to V)", "isotope": "35Cl", "quadrupole_coupling_size_MHz": 27.2, "highest_NQR_line_MHz": 13.8}, "Cl2": {"Vzz_1e21_V_per_m2": 10.3, "asymmetry": 0.47, "Vzz_axis": "towards a neighbouring V", "isotope": "35Cl", "quadrupole_coupling_size_MHz": 20.3, "highest_NQR_line_MHz": 10.5}, "Cl3": {"Vzz_1e21_V_per_m2": 9.48, "asymmetry": 0.3, "Vzz_axis": "towards a neighbouring V", "isotope": "35Cl", "quadrupole_coupling_size_MHz": 18.7, "highest_NQR_line_MHz": 9.5}}}, "structure": {"cell": {"a": 5.899, "b": 7.602, "c": 8.253, "alpha": 61.32, "beta": 86.58, "gamma": 73.02}, "sites": [["V", "2i", 0.2421, 0.0322, 0.3502], ["N", "2i", 0.1937, 0.9155, 0.2416], ["I", "2i", 0.2071, 0.6922, 0.1813], ["Cl", "2i", 0.1521, 0.7695, 0.6412], ["Cl", "2i", 0.2829, 0.3297, 0.1091], ["Cl", "2i", 0.3629, 0.1565, 0.5751]], "relaxed_in": "r²SCAN+U+rVV10 (U = 1 eV on V)", "starting_structure": "a measured one from the Crystallography Open Database"}, "ground_state": {"method": "r²SCAN+U+rVV10", "program": "dft", "energy_above_hull_meV_per_atom": 368, "magnetic_order": "none"}, "notes_on_the_results": {"notes": ["By Löwdin's projections, Cl1's p orbital along the axis of Vzz holds 1.95 electrons, and the two across it 1.73 each on average; Cl2's p orbital along the axis of Vzz holds 1.67 electrons, and the two across it 1.86 each on average; Cl3's p orbital along the axis of Vzz holds 1.69 electrons, and the two across it 1.86 each on average. These counts move charge from anions to cations, so they compare only between sites with like neighbours, and to about 0.03 electron. In our tests such counts followed large changes of a gradient, but not always those of about 10%."]}, "run_times": {"this_property": ["r²SCAN+U+rVV10 single point with electric field gradients (12 atoms, 144 k-points): 18 s on 16 vCPUs (AMD EPYC).", "r²SCAN+U+rVV10 single point (12 atoms, 144 k-points): 28 s on 16 vCPUs (Intel Xeon).", "Together these used 12 vCPU-minutes."]}}